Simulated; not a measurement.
{"series": "Ions by the loss of NH3 from BMeₙ(NH3), in the gas", "what_changes": "the number of Me ligands, n", "about": "These values are gathered from the members' own records, and the series may have further members that aren't given here. A pair of members is compared in the methods that have both. The methods disagree on it if two put it in opposite orders, each by more than any stated margin, and it's otherwise too close to tell if one is within that margin. Signs are counted likewise. A percentage is null where the mean size is within the margin. Agreement between methods doesn't show that they're right.", "quantities": [{"quantity": "the threshold at 0 K of dissociative ionisation, in eV", "methods_and_checks": ["A threshold is the least energy that an electron has to bring for the parts at rest, with no barrier or resonance calculated, and a negative one means that the step gives out energy. Single points in PySCF, in a triple-zeta basis with diffuse functions (quadruple zeta for CCSD(T)), on ωB97X-D3(BJ) structures, with a shared spin–orbit shift and, unless the value is vertical, zero-point energy. A member may never have been made. Each ion has the lowest form that any start reached. Other isomers weren't searched for, and may lie lower. The check that follows covers only the members that are marked as within it. On 16 measured thresholds of dissociative ionisation (of halomethanes, three hydrides and three carbonyls), ωB97M-V is off by a mean of 0.25 eV (2.1%), which passes the limit of 3% that was set beforehand, as do its trends."], "members": [{"member": "e⁻ + B(NH3) → B⁺ + NH3 + 2 e⁻", "ωB97M-V": 8.79, "PBE0-D3(BJ)": 9.39, "r²SCAN-D4": 9.5, "B2GP-PLYP-D3(BJ)": 8.98, "CCSD(T)": 8.71}, {"member": "e⁻ + BMe(NH3) → BMe⁺ + NH3 + 2 e⁻", "ωB97M-V": 9.1, "PBE0-D3(BJ)": 9.02, "r²SCAN-D4": 8.84, "B2GP-PLYP-D3(BJ)": 8.94, "CCSD(T)": 9.14}, {"member": "e⁻ + BMe2(NH3) → BMe2⁺ + NH3 + 2 e⁻", "ωB97M-V": 6.65, "PBE0-D3(BJ)": 6.97, "r²SCAN-D4": 6.96, "B2GP-PLYP-D3(BJ)": 6.76, "CCSD(T)": 6.89}, {"member": "e⁻ + BMe3(NH3) → BMe3⁺ + NH3 + 2 e⁻", "ωB97M-V": 10.3, "PBE0-D3(BJ)": 10.18, "r²SCAN-D4": 9.99, "B2GP-PLYP-D3(BJ)": 10.3, "CCSD(T)": 10.52}], "agreement": {"margin": 0.05, "all methods": {"on_each_member's_sign": {"agree": 4, "disagree": 0}, "on_each_pair's_order": {"agree": 5, "disagree": 1}}, "PBE0-D3(BJ) against ωB97M-V": {"on_each_member's_sign": {"agree": 4, "disagree": 0}, "on_each_pair's_order": {"agree": 5, "disagree": 1}, "mean_difference": 0.18, "mean_absolute_difference_as_percent_of_the_mean_size": 3.2, "mean_absolute_difference_in_changes_between_members_as_percent_of_their_mean_size": 22.7}, "r²SCAN-D4 against ωB97M-V": {"on_each_member's_sign": {"agree": 4, "disagree": 0}, "on_each_pair's_order": {"agree": 5, "disagree": 1}, "mean_difference": 0.113, "mean_absolute_difference_as_percent_of_the_mean_size": 4.6, "mean_absolute_difference_in_changes_between_members_as_percent_of_their_mean_size": 32.2}, "B2GP-PLYP-D3(BJ) against ωB97M-V": {"on_each_member's_sign": {"agree": 4, "disagree": 0}, "on_each_pair's_order": {"agree": 5, "disagree": 0, "too_close_to_tell": 1}, "mean_difference": 0.035, "mean_absolute_difference_as_percent_of_the_mean_size": 1.3, "mean_absolute_difference_in_changes_between_members_as_percent_of_their_mean_size": 10.3}, "CCSD(T) against ωB97M-V": {"on_each_member's_sign": {"agree": 4, "disagree": 0}, "on_each_pair's_order": {"agree": 6, "disagree": 0}, "mean_difference": 0.105, "mean_absolute_difference_as_percent_of_the_mean_size": 1.7, "mean_absolute_difference_in_changes_between_members_as_percent_of_their_mean_size": 10.1}}}, {"quantity": "the threshold at 0 K of dissociative attachment, with the electron on what remains, in eV", "methods_and_checks": ["A threshold is the least energy that an electron has to bring for the parts at rest, with no barrier or resonance calculated, and a negative one means that the step gives out energy. Single points in PySCF, in a triple-zeta basis with diffuse functions (quadruple zeta for CCSD(T)), on ωB97X-D3(BJ) structures, with a shared spin–orbit shift and, unless the value is vertical, zero-point energy. A member may never have been made. Each ion has the lowest form that any start reached. Other isomers weren't searched for, and may lie lower. Thresholds of attachment aren't checked against measurements."], "members": [{"member": "e⁻ + B(NH3) → B⁻ + NH3", "ωB97M-V": 0.22, "PBE0-D3(BJ)": 0.28, "r²SCAN-D4": 0.17, "B2GP-PLYP-D3(BJ)": 0.29, "CCSD(T)": 0.23}, {"member": "e⁻ + BMe2(NH3) → BMe2⁻ + NH3", "ωB97M-V": 0.73, "PBE0-D3(BJ)": 1.01, "r²SCAN-D4": 1.0, "B2GP-PLYP-D3(BJ)": 0.81, "CCSD(T)": 0.66}], "agreement": {"margin": 0.05, "all methods": {"on_each_member's_sign": {"agree": 2, "disagree": 0}, "on_each_pair's_order": {"agree": 1, "disagree": 0}}, "PBE0-D3(BJ) against ωB97M-V": {"on_each_member's_sign": {"agree": 2, "disagree": 0}, "on_each_pair's_order": {"agree": 1, "disagree": 0}, "mean_difference": 0.17, "mean_absolute_difference_as_percent_of_the_mean_size": 35.8, "mean_absolute_difference_in_changes_between_members_as_percent_of_their_mean_size": 43.1}, "r²SCAN-D4 against ωB97M-V": {"on_each_member's_sign": {"agree": 2, "disagree": 0}, "on_each_pair's_order": {"agree": 1, "disagree": 0}, "mean_difference": 0.11, "mean_absolute_difference_as_percent_of_the_mean_size": 33.7, "mean_absolute_difference_in_changes_between_members_as_percent_of_their_mean_size": 62.7}, "B2GP-PLYP-D3(BJ) against ωB97M-V": {"on_each_member's_sign": {"agree": 2, "disagree": 0}, "on_each_pair's_order": {"agree": 1, "disagree": 0}, "mean_difference": 0.075, "mean_absolute_difference_as_percent_of_the_mean_size": 15.8, "mean_absolute_difference_in_changes_between_members_as_percent_of_their_mean_size": 2.0}, "CCSD(T) against ωB97M-V": {"on_each_member's_sign": {"agree": 2, "disagree": 0}, "on_each_pair's_order": {"agree": 1, "disagree": 0}, "mean_difference": -0.03, "mean_absolute_difference_as_percent_of_the_mean_size": 8.4, "mean_absolute_difference_in_changes_between_members_as_percent_of_their_mean_size": 15.7}}}]}